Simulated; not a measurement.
{"formula": "MgIn2S4", "space_group": "Imma", "property": "relaxed structure and ground state", "method": {"name": "BEEF-vdW", "program": "VASP 6.6.1", "in_general": "The crystal is relaxed with density functional theory in VASP, a plane-wave PAW code, using BEEF-vdW, a nonlocal van der Waals functional that was trained on molecules, solids and surfaces, with spin. DFT starts from a learned potential's guess (PET-MAD or PET-OMat) where that lies near the starting structure, and from the starting structure too where the guess goes far. A few collinear magnetic orders are tried wherever a moment survives, and the relaxation keeps the starting symmetry unless such an order lowers it. All this is at 0 K, for perfectly ordered crystals, without zero-point energy, spin–orbit coupling or a Hubbard U. VASP gives the energies, forces and stresses, and our own optimiser moves the atoms and the cell, with the stress corrected for the finite cutoff.", "caveats": ["The real crystal is a cubic spinel that is mostly inverse, with Mg and In mixed on the octahedral sites. This is an ordered model of the wholly inverse one, in Imma, whose a and b axes lie at 45° to the cube's."]}, "structure": {"cell": {"a": 7.751, "b": 7.673, "c": 10.851}, "sites": [["Mg", "4a", 0, 0, 0], ["In", "4c", 0.25, 0.25, 0.25], ["In", "4e", 0, 0.25, 0.615], ["S", "8h", 0, 0.012, 0.2409], ["S", "8i", 0.227, 0.25, 0.0081]], "relaxed_in": "BEEF-vdW", "starting_structure": "a guess, made by putting its elements into the structure of NiFe2O4 from the Materials Project", "before_relaxation": {"space_group": "Imma", "cell": {"a": 7.584, "b": 7.587, "c": 10.657}, "sites": [["Mg", "4a", 0, 0, 0], ["In", "4c", 0.25, 0.25, 0.25], ["In", "4e", 0, 0.25, 0.6225], ["S", "8h", 0, 0.0135, 0.2477], ["S", "8i", 0.2404, 0.25, 0.0084]]}}, "values": {"volume_Å3_per_atom": 23.05, "density_g_per_cm3": 3.93, "formation_energy_eV_per_atom": -0.848, "band_gap_eV": 0.94, "least_direct_gap_eV": 0.94, "magnetic_order": "none"}, "notes_on_the_results": {"notes": ["Relaxed MgIn₂S₄: space group Imma, 14 atoms in the primitive cell, 23.05 Å³ per atom, 3.93 g/cm³", "Neighbours: Mg has 6 S (4 at 2.60 and 2 at 2.62 Å) [MgS₆ octahedron, angles 85 to 95°]. In1 has 6 S (2 at 2.63 and 4 at 2.66 Å) [InS₆ octahedron, angles 85 to 95°]. In2 has 4 S (2 at 2.50 and 2 at 2.55 Å) [InS₄ tetrahedron, angles 104 to 115°]. S1 has 3 In (1 at 2.55 and 2 at 2.66 Å) and 1 Mg at 2.62 Å. S2 has 2 In at 2.50 and 2.63 Å and 2 Mg at 2.60 Å. The shortest Mg–Mg distance is 3.84 Å, Mg–In 3.85 Å and In–In 3.88 Å.", "Formation energy: −0.848 eV per atom, from hcp Mg (space group P6_3/mmc), tetragonal In (space group I4/mmm) and orthorhombic S₈ (space group Fddd).", "Magnetism: no moments survive from a start with parallel spins.", "Band gap (BEEF-vdW): 0.94 eV, direct, at Γ."]}, "run_times": {"this_calculation": ["The learned potential PET-MAD, first guess at the structure, which DFT may not use (14 atoms): 12 s on 4 vCPUs (Intel Xeon).", "VASP, BEEF-vdW single point, 2 runs (14 atoms): 89 s (16 k-points, spin-polarised, light settings) and 2.8 min (72 k-points) on 16 vCPUs.", "The learned potential PET-OMat, finite-difference Hessian to precondition DFT's relaxation (14 atoms): 10 s on 4 vCPUs (AMD EPYC).", "VASP, BEEF-vdW relaxation (14 atoms, 3×3×3 k-mesh, 3 steps): 3.9 min on 16 vCPUs (AMD EPYC).", "VASP, BEEF-vdW single point with band energies (14 atoms, 72 k-points, bands at 125 k-points): 7.6 min on 16 vCPUs (AMD EPYC).", "Together these used 4.2 vCPU-hours."]}}